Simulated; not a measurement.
{"formula": "Ba2RhRuO6", "space_group": "C2/m", "property": "magnetic ordering temperature, exchange couplings and magnons", "method": {"name": "r²SCAN fit to collinear orders' energies, with a classical Monte Carlo", "program": "The DFT code and UppASD 6.0.2", "known_error": "On insulators in our tests, it came within a quarter of the measured ordering temperature for 8 of 17, and was mostly too high."}, "notes": ["These values belong to the calculated collinear order, which may well not be the real one, and another order would have others.", "The couplings are from the energies of collinear orders, with the relaxed crystal held. 14 runs were made, in cells of up to 80 atoms. The k-meshes have 16 to 32 points.", "The model leaves out anisotropy, which can hold a collinear order against a small gain.", "The Curie–Weiss temperature is much rougher than an ordering temperature, and can have the wrong sign where couplings compete.", "A coupling's neighbours are the number of such pairs that an atom of its first site has, on average.", "With the same couplings, quantum spins S would have mean-field and Curie–Weiss temperatures (S + 1)/S times as large as these classical ones.", "An element's sites are numbered as they come in the structure.", "The remaining notes are on the crystal's structure and ground state.", "r²SCAN can choose the wrong magnetic order, or give one to a crystal that really has none."], "caution": "The crystal's structure or ground state is in some doubt; see the notes after the results.", "structure": {"cell": {"a": 9.966, "b": 5.74, "c": 10.118, "beta": 108.07}, "sites": [["Ba", "4i", 0.1202, 0, 0.3739], ["Ba", "4i", 0.294, 0, 0.8664], ["Rh", "4i", 0.4035, 0, 0.2304], ["Ru", "2a", 0, 0, 0], ["Ru", "2d", 0, 0.5, 0.5], ["O", "4i", 0.188, 0, 0.141], ["O", "4i", 0.396, 0, 0.6382], ["O", "8j", 0.0637, 0.2406, 0.8954], ["O", "8j", 0.1209, 0.2697, 0.6271]], "relaxed_in": "r²SCAN", "starting_structure": "a calculated one from the Alexandria database"}, "values": {"curie_temperature_K": null, "mean_field_temperature_K": null, "curie_weiss_temperature_K": -87, "model_keeps_the_order": false, "magnon_bandwidth_meV": null, "mean_spins_with_what_they_induce_μB": {"Ru1": 3.0, "Ru2": 3.0}, "chief_couplings": [{"pair": "Ru1–Ru1", "distance_Å": 5.75, "neighbours": 4, "spins": "parallel", "J_meV": 0.65}, {"pair": "Ru1–Ru1", "distance_Å": 5.75, "neighbours": 2, "spins": "parallel", "J_meV": -0.6}, {"pair": "Ru2–Ru2", "distance_Å": 5.75, "neighbours": 4, "spins": "parallel", "J_meV": -2.08}, {"pair": "Ru2–Ru2", "distance_Å": 5.75, "neighbours": 2, "spins": "parallel", "J_meV": -1.76}, {"pair": "Ru1–Ru2", "distance_Å": 5.82, "neighbours": 4, "spins": "opposed", "J_meV": -3.43}, {"pair": "Ru1–Ru2", "distance_Å": 5.9, "neighbours": 2, "spins": "opposed", "J_meV": -1.78}]}, "ground_state": {"method": "r²SCAN", "program": "dft", "energy_above_hull_meV_per_atom": 0, "magnetic_order": "ferrimagnetic"}, "notes_on_the_results": {"notes": ["They are fitted to E = −Σ J e·e over pairs of unit vectors, so a positive J favours parallel spins. There are 7 couplings, out to 8.1 Å, which take in those of longer bonds. Of the couplings, 1 is too small to tell from none, and taken as none. The fit misses the energies by 0.07 meV per spin, where those energies span 17 meV per spin.", "All of one atom's couplings add up to: Ru1 +18.7, Ru2 +5.40 meV. In such a sum each counts as positive where it favours this order. In the model, parallel spins lie 17 meV per spin above this order, with the structure held.", "Cooled in UppASD, the model ends in a spiral or canted state, 0.27 meV per spin below this order. That gain is 4.4% of the cooled state's energy. In that state the Ru2–Ru2 pairs at 5.75 Å that are parallel in this order have a mean cosine of +0.36, and the Ru1–Ru2 pairs at 5.90 Å that are opposed in this order have a mean cosine of −0.40.", "In a classical Monte Carlo (UppASD) the cooled state orders at 28 K, against 51 K in mean field. Since that state isn't the collinear order that was calculated, neither of its temperatures is given as a value.", "The remaining notes are on the crystal's structure and ground state.", "The crystal's relaxation began in space group R-3m with 20 atoms in the primitive cell, and didn't keep that symmetry.", "Without a U, the gap in r²SCAN of a compound with moments on an open d shell can be several times too narrow.", "The ground state leaves out spin–orbit coupling, which is strong on Ru, and can change or remove the moments, and with them the order and any gap."]}, "run_times": {"this_property": ["r²SCAN single point, 14 runs (spin-polarised): from 17 s (40 atoms, 32 k-points) to 65 s (80 atoms, 16 k-points) on 16 vCPUs, summing to 9.3 min.", "UppASD, classical Heisenberg Monte Carlo temperature scan with the model's ground state (4 spins and 24 couplings per cell, supercells of some thousands of spins): 48 s on 16 vCPUs (AMD EPYC).", "Together these used 2.7 vCPU-hours."]}}